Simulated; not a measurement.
{"formula": "PdAsS", "space_group": "P2_13", "property": "relaxed structure and formation energy", "method": {"name": "r²SCAN", "program": "dft", "known_error": "On compounds other than oxides and halides in our tests, it missed measured formation enthalpies by 0.06 eV per atom and volumes by 1.6% on average. Its competing phases and elements may have used any of our builds. Put on one zero, their energies agreed within 0.13 meV per atom in nine of ten, but about one magnetic run in fifty ended in another state."}, "notes": ["A learned potential took the relaxation's first steps, and DFT finished it. No distortion of lower symmetry was looked for, except any that an order of spins or orbitals brings, so the crystal may be unstable against one.", "The hull is built from a list of measured and predicted phases of these elements, in the same method. Most of those were relaxed by a learned potential and then loosely by DFT, which in a few left the potential's cell as it was.", "In our tests the cohesive energies of 22 transition metals missed by 0.4 eV per atom on average, and a compound carries its elements' errors in proportion.", "The states at the Fermi level are averaged over about 0.1 eV."], "values": {"formation_energy_eV_per_atom": -0.41, "energy_above_hull_meV_per_atom": 0, "cohesive_energy_eV_per_atom": 3.72, "band_gap_eV": 0.0, "states_at_fermi_level_per_eV_per_atom": 0.48, "unenhanced_sommerfeld_coefficient_mJ_per_K2_per_mol_of_atoms": 1.13, "density_g_per_cm3": 6.59, "volume_Å3_per_atom": 17.93, "magnetic_order": "none", "dimensions_of_bonding": 3, "is_polar": false, "nearest_neighbours_Å": {"As–S": 2.26, "Pd–As": 2.51}, "neighbours": {"Pd": "3 As at 2.51 Å and 3 S at 2.53 Å [PdAs₃S₃ octahedron, angles 85 to 94°]", "As": "1 S at 2.26 Å and 3 Pd at 2.51 Å", "S": "1 As at 2.26 Å and 3 Pd at 2.53 Å"}, "lowest_mixture_of_other_formulas": [{"formula": "PdS", "space_group": "P4_2/m", "share_of_atoms": 0.444, "formation_energy_eV_per_atom": -0.467, "structure_is_from": "the Materials Project"}, {"formula": "PdAs2", "space_group": "Pa-3", "share_of_atoms": 0.333, "formation_energy_eV_per_atom": -0.345, "structure_is_from": "the Materials Project"}, {"formula": "As4S4", "space_group": "P2_1/c", "share_of_atoms": 0.222, "formation_energy_eV_per_atom": -0.169, "structure_is_from": "the Materials Project"}], "energy_above_that_mixture_meV_per_atom": -50}, "measured": ["Measured at an unlisted temperature: a = 5.951 Å (Foecker and Jeitschko, Journal of Solid State Chemistry, 2001; COD 9012262). The relaxed volume is 2.1% larger. In the measured cell, the relaxed fractional coordinates put every atom within 0.02 Å of its measured place.", "Measured: volume 17.56 Å³/atom (diffraction)."], "structure": {"cell": {"a": 5.992}, "sites": [["Pd", "4a", 0.249, 0.249, 0.249], ["As", "4a", 0.6382, 0.6382, 0.6382], ["S", "4a", 0.8563, 0.8563, 0.8563]], "relaxed_in": "r²SCAN", "before_relaxation": {"source": "a measured one from the Crystallography Open Database", "space_group": "P2_13", "cell": {"a": 5.951}, "sites": [["Pd", "4a", 0.2503, 0.2503, 0.2503], ["As", "4a", 0.6371, 0.6371, 0.6371], ["S", "4a", 0.8581, 0.8581, 0.8581]]}}, "notes_on_the_results": {"notes": ["Through its 3 S, Pd shares corners with 6 Pd (Pd–S–Pd 114°). That count leaves out As.", "The formation energy is relative to fcc Pd (ferromagnetic in r²SCAN, unlike the real metal; the moments lower that metal by about 10 meV per Pd atom), black As (not its usual form) and orthorhombic S₈.", "Another structure of this formula, one from Alexandria in space group Pca2_1, lies 12 meV per atom above the crystal.", "The relaxed crystal is itself among the listed phases, one from the Materials Project, and the Materials Project or the COD lists a sample in its space group.", "No lower state came from starting with parallel or opposed spins."]}, "run_times": {"relaxation_and_ground_state": ["r²SCAN single point, 12 runs: from 11 s (12 atoms, 250 k-points, light settings) to 2.6 min (24 atoms, 128 k-points, spin-polarised, light settings) on 4 vCPUs, summing to 9.6 min.", "r²SCAN relaxation (12 atoms, 250 k-points, 5 steps): 16 s on 4 vCPUs (AMD EPYC 9R45).", "r²SCAN single point with band energies (12 atoms, 250 k-points, bands at 69 k-points): 35 s on 4 vCPUs (Intel Xeon Platinum 8488C).", "Together these used 42 vCPU-minutes."]}}